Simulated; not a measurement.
{"formula": "Mg4RuPtSi2", "space_group": "P-6m2", "property": "relaxed structure and formation energy", "method": {"name": "r²SCAN", "program": "dft", "known_error": "On alloys and other crystals with few anions or none in our tests, it missed measured formation enthalpies by 0.05 eV per atom and volumes by 1.5% on average. Its competing phases and elements may have used any of our builds. Put on one zero, their energies agreed within 0.13 meV per atom in nine of ten, but about one magnetic run in fifty ended in another state."}, "notes": ["A learned potential took the relaxation's first steps, and DFT finished it. No distortion of lower symmetry was looked for, except any that an order of spins or orbitals brings, so the crystal may be unstable against one.", "The values with spin–orbit coupling rest on a further run, with no atom moved. All the others leave it out.", "The hull is built from a list of measured and predicted phases of these elements, in the same method. Most of those were relaxed by a learned potential and then loosely by DFT, which in a few left the potential's cell as it was.", "In our tests the cohesive energies of 22 transition metals missed by 0.4 eV per atom on average, and a compound carries its elements' errors in proportion.", "The states at the Fermi level are averaged over about 0.1 eV.", "A label such as Mg1 counts that element's sites, in the structure's order.", "Our list of phases has no other structure of this formula, so none was compared."], "values": {"formation_energy_eV_per_atom": -0.536, "energy_above_hull_meV_per_atom": 8, "cohesive_energy_eV_per_atom": 4.06, "band_gap_eV": 0.0, "states_at_fermi_level_per_eV_per_atom": 0.18, "unenhanced_sommerfeld_coefficient_mJ_per_K2_per_mol_of_atoms": 0.43, "density_g_per_cm3": 5.52, "volume_Å3_per_atom": 16.89, "magnetic_order": "none", "formation_energy_with_spin_orbit_eV_per_atom": -0.534, "band_gap_with_spin_orbit_eV": 0.0, "states_at_fermi_level_with_spin_orbit_per_eV_per_atom": 0.18, "dimensions_of_bonding": 3, "is_polar": false, "nearest_neighbours_Å": {"Pt–Si": 2.42, "Ru–Si": 2.42, "Mg–Ru": 2.82, "Mg–Pt": 2.84}, "neighbours": {"Mg1": "3 Pt at 2.84 Å, 3 Si at 2.84 Å, 4 Mg (3 at 2.85 and 1 at 2.99 Å) and 1 Ru at 2.95 Å", "Mg2": "3 Ru at 2.82 Å, 3 Si at 2.82 Å, 4 Mg (3 at 2.85 and 1 at 2.89 Å) and 1 Pt at 3.00 Å", "Ru": "3 Si at 2.42 Å and 8 Mg (6 at 2.82 and 2 at 2.95 Å)", "Pt": "3 Si at 2.42 Å and 8 Mg (6 at 2.84 and 2 at 3.00 Å)", "Si1": "3 Ru at 2.42 Å and 6 Mg at 2.82 Å", "Si2": "3 Pt at 2.42 Å and 6 Mg at 2.84 Å"}, "lowest_mixture_of_other_formulas": [{"formula": "MgRuSi", "space_group": "Pnma", "share_of_atoms": 0.375, "formation_energy_eV_per_atom": -0.518, "structure_is_from": "OQMD"}, {"formula": "Mg2PtSi", "space_group": "P6_3/mmc", "share_of_atoms": 0.333, "formation_energy_eV_per_atom": -0.663, "structure_is_from": "the Materials Project"}, {"formula": "Mg3Pt", "space_group": "P6_3cm", "share_of_atoms": 0.167, "formation_energy_eV_per_atom": -0.62, "structure_is_from": "the Materials Project"}, {"formula": "Mg2Si", "space_group": "Fm-3m", "share_of_atoms": 0.125, "formation_energy_eV_per_atom": -0.204, "structure_is_from": "the Materials Project"}], "energy_above_that_mixture_meV_per_atom": 8}, "structure": {"cell": {"a": 4.189, "c": 8.893}, "sites": [["Mg", "2g", 0, 0, 0.3319], ["Mg", "2h", "1/3", "2/3", 0.1623], ["Ru", "1a", 0, 0, 0], ["Pt", "1d", "1/3", "2/3", 0.5], ["Si", "1e", "2/3", "1/3", 0], ["Si", "1f", "2/3", "1/3", 0.5]], "relaxed_in": "r²SCAN", "before_relaxation": {"source": "a calculated one from the Open Quantum Materials Database", "space_group": "P-6m2", "cell": {"a": 4.22, "c": 8.888}, "sites": [["Mg", "2g", 0, 0, 0.3301], ["Mg", "2h", "1/3", "2/3", 0.1637], ["Ru", "1a", 0, 0, 0], ["Pt", "1d", "1/3", "2/3", 0.5], ["Si", "1e", "2/3", "1/3", 0], ["Si", "1f", "2/3", "1/3", 0.5]]}}, "notes_on_the_results": {"notes": ["The formation energy is relative to hcp Mg, hcp Ru, fcc Pt and diamond Si.", "No lower state came from starting with parallel or opposed spins."]}, "run_times": {"relaxation_and_ground_state": ["The learned potential PET-MAD, first guess at the structure, which DFT may not use (8 atoms): 12 s on 4 vCPUs (AMD EPYC).", "r²SCAN single point, 7 runs: from 6 s (8 atoms, 324 k-points, light settings) to 35 s (16 atoms, 162 k-points, spin-polarised, light settings) on 4 vCPUs (AMD EPYC), summing to 1.7 min.", "r²SCAN single point, 2 runs (16 atoms, 200 k-points, spin-polarised, light settings): 17 to 18 s each on 16 vCPUs (AMD EPYC).", "r²SCAN relaxation (8 atoms, 405 k-points, 6 steps): 18 s on 4 vCPUs (AMD EPYC).", "r²SCAN relaxation (8 atoms, 864 k-points, 6 steps): 14 s on 16 vCPUs (AMD EPYC).", "r²SCAN single point with band energies (8 atoms, 500 k-points, bands at 158 k-points): 22 s on 4 vCPUs (AMD EPYC).", "r²SCAN single point with density of states (8 atoms, 196 k-points, 1,568-point k-mesh for the density of states): 20 s on 4 vCPUs (AMD EPYC).", "r²SCAN+SOC single point with density of states (8 atoms, 196 k-points, 1,568-point k-mesh for the density of states): 18 s on 16 vCPUs (AMD EPYC).", "Together these used 30 vCPU-minutes."]}}